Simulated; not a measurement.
{"formula": "Rb4CeTb3S8", "space_group": "R-3m", "property": "magnetic ground state among collinear orders", "method": {"name": "r²SCAN+rVV10", "program": "our DFT code", "known_error": "On compounds of Ce, Yb and the actinides in our tests, it told rightly whether a magnet has a net moment or is an antiferromagnet in 29 of 41, and gave moments to 30 of 43 that have no magnetic order. Its competing phases and elements may have used any of our builds. Put on one zero, their energies agreed within 0.13 meV per atom in nine of ten, but about one magnetic run in fifty ended in another state."}, "notes": ["The moments are spins alone, and a site's is that within a sphere whose radius is about 0.4 of its atom's shortest bond.", "Tb is calculated as trivalent, with its 4f electrons held in the core, so their moment and levels are left out. Its PAW file is pslibrary's, regenerated with an added f projector that was set by agreement with VASP.", "r²SCAN leaves the 4f electron of trivalent Ce at the Fermi level, which can make an insulator a metal. A partly filled 4f shell has several states in r²SCAN, and a calculation can end in one that is up to 0.1 eV per atom above the lowest.", "Beside the open 4f shell of trivalent Ce, Eu or Yb, the gap in r²SCAN+rVV10 usually opens at the 4f levels, and was 4 to 8 times too narrow in our tests on five oxides.", "The moment on Ce is the spin alone, without the orbital moment, which opposes the spin and is usually larger."], "caution": "Some of these results are doubtful; see the notes after them.", "structure": {"cell": {"a": 8.208, "c": 22.829}, "sites": [["Rb", "3a", 0, 0, 0], ["Rb", "9e", 0.5, 0, 0], ["Ce", "3b", 0, 0, 0.5], ["Tb", "9d", 0.5, 0, 0.5], ["S", "6c", 0, 0, 0.2313], ["S", "18h", 0.1626, 0.8374, 0.1013]], "relaxed_in": "r²SCAN+rVV10", "starting_structure": "a calculated one from the Alexandria database"}, "values": {"magnetic_order_without_the_4f_moments_of_Tb": "ferromagnetic", "kind_of_order_is_decided_in_this_method": false, "net_moment_without_the_4f_moments_of_Tb_μB_per_formula_unit": 1.0, "magnetisation_without_the_4f_moments_of_Tb_T": 0.026, "site_moments_without_the_4f_moments_of_Tb_μB": {"Ce": 0.99}, "list_of_orders": [{"order": "spins opposed in 2/3 of the Ce–Ce pairs at 8.21 Å and 1/3 at 8.96 Å", "energy_meV_per_magnetic_atom": -0.8}, {"order": "spins opposed in 2/3 of the Ce–Ce pairs at 8.21 Å and 2/3 at 8.96 Å", "energy_meV_per_magnetic_atom": -0.8}, {"order": "spins opposed in none of the Ce–Ce pairs at 8.21 Å and all at 8.96 Å", "energy_meV_per_magnetic_atom": -0.7}, {"order": "parallel spins", "energy_meV_per_magnetic_atom": 0}]}, "ground_state": {"method": "r²SCAN+rVV10", "program": "our DFT code", "energy_above_hull_meV_per_atom": 4}, "notes_on_the_results": {"notes": ["By their coarse meshes of k-points, the list's energies can be several meV off.", "The magnetic order is undecided, since the lowest states are too close to rank with confidence. One of them has opposed spins and no net moment, and the values are for another. The spins lie 8.2 Å or more apart and hardly couple, so they would be paramagnetic at all but the lowest temperatures.", "This is the lowest state found from five collinear starts. The list's distances and energies, per Ce, are from rougher runs with fewer k-points, on the structure relaxed from parallel spins. With the full k-points, and relaxed only where that promised a gain, the best other state lies within 0.1 meV per Ce of it. The list leaves out the state without moments, which lies at +647."]}}